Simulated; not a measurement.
{"formula": "NaC10NF14", "space_group": "P-1", "property": "effective masses", "method": {"name": "r²SCAN+rVV10 without spin–orbit coupling or phonons, as the bare bands' conductivity masses, averaged over each edge's carriers at 300 K", "program": "The DFT code and BoltzTraP2 26.3.1", "known_error": "We have no test on bands as narrow as its holes', whose masses depend strongly on the functional, and whose real carriers often hop as small polarons, while in our tests the electrons' masses of 12 semiconductors were 8% off HSE06's."}, "notes": ["A carrier's mass is the harmonic mean over directions.", "The distance to the next band is the least at one k-point, among the states within 0.1 eV of the edge.", "A density-of-states mass gives the effective density of states at 300 K, and can lie under the conductivity mass where a band isn't parabolic.", "Values are capped at 50 mₑ. A heavier mass is only rough, and the interpolation's noise can make it far too light.", "Coordinates of k are in the reciprocal axes of the conventional cell.", "The remaining notes are on the crystal's structure and ground state.", "The gap of a halide in r²SCAN+rVV10 is typically 25 to 35% too narrow, by our tests."], "structure": {"cell": {"a": 6.859, "b": 9.65, "c": 10.324, "alpha": 63.64, "beta": 75.2, "gamma": 74.42}, "sites": [["Na", "2i", 0.1825, 0.0966, 0.4971], ["C", "2i", 0.0633, 0.7782, 0.7739], ["C", "2i", 0.1313, 0.5584, 0.6896], ["C", "2i", 0.189, 0.7696, 0.3158], ["C", "2i", 0.2051, 0.7109, 0.663], ["C", "2i", 0.2757, 0.7655, 0.1807], ["C", "2i", 0.285, 0.8106, 0.3954], ["C", "2i", 0.4284, 0.6593, 0.7018], ["C", "2i", 0.4318, 0.1493, 0.8127], ["C", "2i", 0.4679, 0.805, 0.116], ["C", "2i", 0.4765, 0.852, 0.3228], ["N", "2i", 0.1842, 0.8332, 0.5222], ["F", "2i", -0.0011, 0.7349, 0.3719], ["F", "2i", 0.055, 0.6756, 0.9117], ["F", "2i", 0.0677, 0.4073, 0.3261], ["F", "2i", 0.1252, 0.9051, 0.7626], ["F", "2i", 0.1311, 0.1712, 0.2552], ["F", "2i", 0.1482, 0.4433, 0.8223], ["F", "2i", 0.1772, 0.7234, 0.1123], ["F", "2i", 0.2377, 0.5005, 0.5911], ["F", "2i", 0.2499, 0.106, 0.875], ["F", "2i", 0.4233, 0.0971, 0.6142], ["F", "2i", 0.4446, 0.5572, 0.8395], ["F", "2i", 0.4462, 0.2004, 0.0132], ["F", "2i", 0.4455, 0.4053, 0.3871], ["F", "2i", 0.503, 0.7857, 0.6802]], "relaxed_in": "r²SCAN+rVV10", "starting_structure": "a measured one from the Crystallography Open Database"}, "values": {"electron_mass_mₑ": 1.2, "electron_masses_by_direction_mₑ": {"at 8° from a": 0.79, "at 20° from c": 1.4, "at 6° from the normal to the ac plane": 1.8}, "electron_density_of_states_mass_mₑ": 1.2, "effective_density_of_conduction_states_at_300_K_per_cm3": 3.2e+19, "conduction_bottom_at": "Γ", "distance_to_the_next_conduction_band_eV": 0.35, "hole_mass_mₑ": "over 50", "hole_masses_by_direction_mₑ": {"at 2° from the normal to the bc plane": "over 50", "at 9° from c": "over 50", "at 16° from the normal to the ac plane": "over 50"}, "hole_density_of_states_mass_mₑ": 23, "effective_density_of_valence_states_at_300_K_per_cm3": 2.7e+21, "valence_top_at": "zone-boundary point k = (0, 0.5, 0)", "distance_to_the_next_valence_band_eV": 0.06}, "ground_state": {"method": "r²SCAN+rVV10", "program": "dft", "energy_above_hull_meV_per_atom": 273, "magnetic_order": "none"}, "notes_on_the_results": {"notes": ["The valence band comes within 0.02 eV of its top at Γ too.", "Holes, whose edge lies at the zone-boundary point k = (0, 0.5, 0): 280 mₑ at 2° from the normal to the bc plane, 530 at 9° from c and 1200 at 16° from the normal to the ac plane, with a harmonic mean of 470. Their band comes within 0.02 eV of that edge at Γ, where the gap counts as direct. Their density-of-states mass, with all bands and valleys, is 22.7 mₑ. At the edge's own wavevector, the next band lies 0.10 eV lower. Among the states within 0.1 eV of the edge, that vertical distance falls to about 0.06 eV."]}, "run_times": {"this_property": ["r²SCAN+rVV10 single point with band energies, 6 runs (52 atoms, 24 k-points): from 11 s (bands at 1 k-point) to 74 s (bands at 320 k-points) on 16 vCPUs (AMD EPYC), summing to 4.6 min.", "BoltzTraP2, band interpolation and Boltzmann transport (52 atoms, 6 bands, 452 irreducible k-points): 5 s on 4 vCPUs (AMD EPYC).", "Together these used 74 vCPU-minutes."]}}